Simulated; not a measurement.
{"film": "amorphous In–Ga–Zn oxide (In:Ga:Zn = 5:1:6)", "defect": "one added H", "method": "Plane-wave PAW DFT in VASP 6.6.1, with the potentials In_d, Ga_d_GW, Zn, O and H, at 450 eV, in a periodic amorphous cell of about 72 metal atoms, made self-consistent at the one k-point (¼, ¼, ¼). Each run begins with a rough one in PBEsol, which in a charged cell gives a BRMIX warning, as it starts from neutral atoms. Every run is a single point at a structure that r²SCAN relaxed in our DFT code, in a cell that a learned potential had quenched. A defect's structure is a minimum from a search about one site. It needn't be the lowest there, nor its charge the stable one. The cell has one defect for about 100 O, and a uniform background cancels any charge. Its O are matched to the perfect film's by the least movement, which also names any vacant site, and a distance from the defect is from the nearest of that site and its H. r²SCAN and LAK are meta-GGAs, and HSE06 is a screened hybrid. A shift is a core electron's binding energy, as XPS sees it, less its element's mean in the perfect cell. An initial-state shift has no hole, and is that of the depth of r²SCAN's 1s level, for the metals too. A shift with the hole comes from the cost in total energy of taking an electron from one atom's O 1s, In 3d, Ga 2p or Zn 2p shell and out of the cell, while the valence electrons relax, without spin, and the atoms and the other core electrons are held. That cost less the 1s level's depth is set against its mean over eight O, or two atoms of that metal, drawn at random from the perfect cell, and the difference is added to the initial-state shift. A defect's cell is aligned with the perfect one on the levels of the half of the atoms that lie furthest from the defect. The atoms described are any hydroxyl's O, the nearest metal to any H on metal and, where electrons are trapped, the nearby metal or pair of metals whose spheres gain most s electrons in r²SCAN. Beside an H, those must also match the metals that hold the electrons in our DFT code. If that leaves no O or no metal, the most changed one is added, which is that within 4 Å whose 1s level the defect moves most, up or down. In, Ga and Zn count as bonded to O within 2.65, 2.35 and 2.5 Å, and to H within 2.45, 2.2 and 2.25, and H to O within 1.3.", "film's_making": "The film is modelled by 7 cubic, periodic and stoichiometric cells of 162 atoms, with no surface and no hydrogen of their own. A learned potential cooled each from a melt, at 10 K/ps from 1,900 to 700 K, at no pressure. 1 more of this film's cells was dropped for beginning to crystallise. r²SCAN relaxed the cells to zero pressure, though a cube keeps a shear stress of about 1 GPa, and aged them: it put a vacancy (neutral, and +2) or a proton at each O, or a hydride beside each metal atom, relaxed, undid that and relaxed again, and kept any form that was over 0.04 eV lower with no O–O or metal–metal bond. A wider search can still find lower ones. A sputtered or ALD film isn't made so, and its structure may differ.", "known_errors": "An initial-state shift can have the wrong sign beside a defect: in our first 450 or so defects, r²SCAN's hole added 0.4 to 1.0 eV at a hydroxyl, and took 0.3 to 1.0 eV from a metal with trapped electrons, 0.2 ± 0.1 from a hydride's metal and 0.1 ± 0.2 from an O beside a vacancy. Beside a charged defect that was alone, with no free carriers, the shifts would be roughly 0.2 eV higher for each positive charge and lower for each negative one, which can be 100% of them, and that isn't added. The few drawn atoms leave the zero of the shifts with a hole unsure by about 0.04 eV, or 8% of a shift of 0.5 eV. In five defects' cells, a cutoff of 600 eV or four k-points moved r²SCAN's shifts by at most 0.01 eV, or 2% of their mean size. Between gases, such shifts were within about 5% of those of PySCF with all electrons, though each metal had only two or three gases. No larger cell was tried, and no second code has repeated a film.", "lab_check": "Against hydroxyls' measured O 1s shifts in eight crystalline hydroxides and oxyhydroxides, r²SCAN's were 14% (0.16 eV) off on average, mostly too small, which passes our bar of 25%. LAK's and HSE06's were 12% off. In amorphous InGaZnO₄, ZnGa₂O₄ and ZnAl₂O₄, seven separations of O 1s from a metal's line, less the same in that metal's own oxide, were 92% (0.23 eV) off in r²SCAN, which misses that bar, though the sources themselves scatter by 0.1 to 0.3 eV. The shifts of metal–metal bonds in GaSe and InSe had the right sign and were 33% too small, but are too few for a test. No shift at a vacancy or a hydride was checked.", "series": "XPS shifts: added H atoms in amorphous In–Ga–Zn oxide (In:Ga:Zn = 5:1:6)", "cell": {"name": "cell 1, site 103", "atoms_with_no_defect": "In30 Ga6 Zn36 O90", "side_Å": 12.66, "film's_density_g/cm³": 6.14}, "charge": "−1", "hydrogen_is": "H on metal", "atoms_within_4_Å_of_the_defect_or_described_below,_by_their_numbers_in_this_cell,_xyz_in_Å": "H 162: 0.00 0.00 0.00; Zn 49: -1.54 0.65 0.09; Zn 54: 1.11 0.27 1.35; O 128: 1.95 1.56 -0.09; In 12: -0.03 -1.12 -2.40; O 125: -0.56 -2.54 -0.73; O 140: -2.51 -0.96 0.32; O 120: 0.07 1.05 -2.52; O 130: 0.55 -1.55 2.20; O 158: -1.31 1.87 1.59; O 119: 1.93 -1.46 -1.65; In 4: -1.18 -2.35 1.32; Ga 33: 1.18 2.26 -1.61; O 152: -2.27 2.18 -1.06; O 85: 3.09 -0.59 1.10; In 11: 3.27 0.01 -1.00; O 109: 0.99 1.16 3.11; O 145: -2.07 -1.41 -2.75; In 1: -1.26 3.53 0.37; Zn 55: 2.39 -2.36 1.77; Zn 68: -1.01 1.31 3.43; In 7: 1.21 -3.52 -1.05; In 20: -2.85 -2.46 -1.18; O 107: -0.02 3.64 -1.65", "about_this_form": ["This form came from a search for H on metal, which usually isn't the lowest at this charge: in r²SCAN a hydroxyl beside a metal–metal bond is often lower."], "atoms": [{"line": "O 1s of atom 145", "is": "the most changed O within 4 Å", "neighbours_(and_how_many_O_each_metal_has)": "Zn at 1.92 Å (5 O), In at 2.04 Å (6 O), In at 2.09 Å (6 O)", "from_the_defect_Å": 3.72, "in_the_perfect_film": "Zn at 2.01 Å (5 O), In at 2.07 Å (5 O), In at 2.19 Å (6 O), Zn at 2.22 Å (4 O)", "moved_from_there_Å": 0.59, "initial-state_shift_in_r²SCAN_eV": -0.33, "of_which_the_change_from_the_perfect_film_eV": -0.48, "shift_with_the_hole_eV": {"r²SCAN": -0.31, "LAK": -0.29, "HSE06": -0.3}}, {"line": "Zn 2p of atom 49", "is": "the nearest metal to an H on metal", "neighbours": "O at 1.89, 1.95 and 2.05 Å; H at 1.67 Å; nearest metal In at 2.91 Å", "from_the_defect_Å": 1.67, "in_the_perfect_film": "O at 1.88, 1.98, 2.00 and 2.04 Å; nearest metal In at 2.91 Å", "moved_from_there_Å": 0.43, "initial-state_shift_in_r²SCAN_eV": 0.43, "of_which_the_change_from_the_perfect_film_eV": 0.18, "shift_with_the_hole_eV": {"r²SCAN": 0.09, "LAK": 0.04, "HSE06": 0.09}}], "other_atoms_within_4_Å": {"columns": "the atom (and its neighbours), its distance from the defect in Å, its initial-state shift in r²SCAN, and the change in that from the perfect film, in eV", "rows": ["Zn 54 (4 O and 1 H, was 5 O) 1.77 0.29 0.24", "O 128 (InGaZn2) 2.49 0.37 -0.17", "In 12 (6 O) 2.65 0.05 0.18", "O 125 (In4) 2.71 -0.28 -0.10", "O 140 (In2Zn2) 2.71 -0.22 -0.33", "O 120 (In3Ga, was In2GaZn) 2.73 0.13 -0.27", "O 130 (InZn3) 2.75 0.19 -0.17", "O 158 (InZn2, was InZn3) 2.78 -0.30 -0.28", "O 119 (In3Zn) 2.93 -0.34 0.14", "In 4 (5 O) 2.95 0.04 -0.13", "Ga 33 (4 O) 3.01 0.20 0.01", "O 152 (In3Zn) 3.32 0.56 0.16", "O 85 (In2Zn2) 3.33 0.38 0.23", "In 11 (6 O) 3.42 0.27 0.18", "O 109 (In2Zn2) 3.47 0.04 0.15", "In 1 (6 O) 3.77 0.38 0.29", "Zn 55 (4 O) 3.80 0.05 0.14", "Zn 68 (4 O) 3.81 0.18 -0.18", "In 7 (6 O) 3.87 -0.32 0.20", "In 20 (6 O, was 5 O) 3.94 0.04 -0.23", "O 107 (In3Ga) 3.99 0.01 0.07"]}, "initial-state_shifts_in_r²SCAN_of_the_cell's_90_O": {"mean_change_from_the_perfect_film_of_the_12_within_4_Å_eV": -0.09, "greatest_eV": {"here": 1.02, "at_the_same_sites_in_the_perfect_film": 1.07}, "number_over_+0.8_eV": {"here": 2, "at_the_same_sites_in_the_perfect_film": 1}}, "rough_addition_to_the_shifts_beside_the_defect_if_it_were_alone,_with_no_background_or_free_carriers,_as_a_point_charge_in_the_film's_calculated_static_permittivity_eV": -0.19, "mean_seconds_for_one_hole_on_16_vCPUs,_with_the_last_two_starting_from_r²SCAN's_orbitals": {"the start in PBEsol": 289, "r²SCAN": 534, "LAK": 660, "HSE06": 3005}, "run_times": ["r²SCAN ground state, with core levels and field gradients, in VASP, 2 runs (162 to 163 atoms): 574 to 756 s each on 16 vCPUs (AMD EPYC, Intel Xeon).", "single points with a core hole in r²SCAN, then LAK, then HSE06, in VASP, 2 runs (163 atoms): 4,092 to 4,887 s each on 16 vCPUs (AMD EPYC, Intel Xeon).", "LAK ground state, with core levels and field gradients, in VASP (163 atoms): 664 s on 16 vCPUs (Intel Xeon).", "HSE06 ground state, with core levels and field gradients, in VASP (163 atoms): 3,155 s on 16 vCPUs (AMD EPYC)."]}